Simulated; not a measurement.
{"formula": "LaYS3", "space_group": "Pnma", "property": "lattice thermal conductivity", "of": {"temperature_K": 600}, "method": {"name": "the phonons' Boltzmann equation with three-phonon, four-phonon and isotope scattering, and wave-like tunnelling between branches, on forces from r²SCAN", "program": "The DFT code, phono3py 4.13 and FourPhonon 1.3, with our own scripts for the force constants", "known_error": "In our test of r²SCAN near 300 K on 7 crystals with such strongly damped phonons, it was typically a factor of 1.4 from the measured value, and mostly too low."}, "notes": ["The crystal is taken as perfectly ordered, and any mixing of its elements on one kind of site, as in a solid solution, would usually lower the conductivity, and greatly if their masses differ widely.", "The conductivity is a mean over directions, for the perfect lattice as it is at 0 K, whether or not that survives to this temperature.", "The force constants were fitted to the forces in 70 randomly displaced supercells, with Born charges found by perturbation theory with r²SCAN.", "The strongest bonds set the cubic forces' share, which says little of a loosely held atom.", "The carriers' medians are weighted by the heat that each mode carries, and that of the free path needn't be the product of the other two. These medians follow whichever modes still carry the heat, so more scattering can raise them.", "The carriers' speed along a direction is only its part that way, and the figures that name no direction are of the mean.", "Branches are counted from the lowest at each wavevector.", "The phonons' mesh has 315 wavevectors, and a listed mode's share of the heat is that of all its equivalent wavevectors together. The modes nearest Γ also stand for the longer waves that the mesh misses, so their shares, and those of the lowest frequencies, depend on the mesh.", "Tunnelling between branches is in the conductivity, and is left out of the shares of the heat and of the medians.", "An element's sites are numbered in the order in which the structure lists them.", "Wavevectors q are in the reciprocal axes of the conventional cell.", "The remaining notes are on the crystal's structure and ground state.", "The gap in r²SCAN is typically 20 to 30% too narrow, by our tests."], "caution": "Some of these results are doubtful; see the notes after them.", "values": {"conductivity_W_per_m_K": 1.4, "conductivity_by_axis_W_per_m_K": {"a": 1.1, "b": 2.0, "c": 0.94}, "isotopically_pure_conductivity_W_per_m_K": 1.4, "conductivity_in_100_nm_grains_W_per_m_K": 1.2, "conductivity_by_axis_within_one_100_nm_grain_W_per_m_K": {"a": 1.0, "b": 1.7, "c": 0.82}, "frequency_below_which_heat_is_carried_in_100_nm_grains_cm-1": {"50%": 63, "90%": 152}, "percent_of_heat_by_the_lowest_three_branches_in_100_nm_grains": 42, "lattice_thermal_diffusivity_mm2_per_s": 0.79, "isochoric_heat_capacity_MJ_per_m3_K": 1.73, "heat_carriers": {"median_free_path_nm": 9.3, "median_speed_km_per_s": 2.7, "median_lifetime_ps": 3.3, "percent_of_heat_capacity_that_carries_half_the_heat": 0.87}, "heat_carriers_along_the_best_direction": {"median_speed_km_per_s": 2.2, "median_lifetime_ps": 2.4, "percent_of_heat_capacity_that_carries_half_the_heat": 0.73}, "heat_carriers_along_the_worst_direction": {"median_speed_km_per_s": 2.1, "median_lifetime_ps": 4.6, "percent_of_heat_capacity_that_carries_half_the_heat": 0.25}, "frequency_below_which_heat_is_carried_cm-1": {"50%": 54, "90%": 144}, "percent_of_heat_by_frequency_cm-1": {"0 to 20": 5, "20 to 40": 29, "40 to 60": 21, "60 to 80": 13, "80 to 100": 8, "100 to 120": 8, "120 to 140": 6, "140 to 160": 4, "160 to 180": 2, "180 to 200": 1, "over 200": 4}, "percent_of_heat_by_branch": {"1": 15, "2": 19, "3": 16, "4": 5, "5": 10, "6": 1, "7 to 60": 34}, "modes_that_carry_the_most_heat": [{"branch": 3, "at": "q = (0, 1/15, 0)", "equivalent_wavevectors": 2, "frequency_cm-1": 32, "speed_km_per_s": 5.8, "lifetime_ps": 25, "percent_of_heat": 6.2}, {"branch": 5, "at": "q = (1/7, 1/15, 1/3)", "equivalent_wavevectors": 8, "frequency_cm-1": 59, "speed_km_per_s": 4.8, "lifetime_ps": 4.0, "percent_of_heat": 2.8}, {"branch": 3, "at": "q = (1/7, 1/15, 0)", "equivalent_wavevectors": 4, "frequency_cm-1": 46, "speed_km_per_s": 5.4, "lifetime_ps": 5.8, "percent_of_heat": 2.6}, {"branch": 2, "at": "q = (0, 1/15, 0)", "equivalent_wavevectors": 2, "frequency_cm-1": 18, "speed_km_per_s": 3.3, "lifetime_ps": 28, "percent_of_heat": 2.4}, {"branch": 5, "at": "q = (1/7, 0, 1/3)", "equivalent_wavevectors": 4, "frequency_cm-1": 50, "speed_km_per_s": 4.5, "lifetime_ps": 6.2, "percent_of_heat": 2.2}, {"branch": 2, "at": "q = (1/7, 0, 0)", "equivalent_wavevectors": 2, "frequency_cm-1": 21, "speed_km_per_s": 3.3, "lifetime_ps": 20, "percent_of_heat": 2.0}, {"branch": 2, "at": "q = (1/7, 1/15, 1/3)", "equivalent_wavevectors": 8, "frequency_cm-1": 33, "speed_km_per_s": 2.8, "lifetime_ps": 8.0, "percent_of_heat": 1.9}, {"branch": 2, "at": "q = (0, 0, 1/3)", "equivalent_wavevectors": 2, "frequency_cm-1": 22, "speed_km_per_s": 3.0, "lifetime_ps": 18, "percent_of_heat": 1.9}], "heat_capacity_weighted_anharmonic_linewidth_percent_of_frequency": 4.8, "cubic_forces_at_classical_thermal_displacements_percent_of_harmonic": 22, "four_phonon_percent_of_heat_carrying_phonons_scattering": 10, "tunnelling_percent_of_conductivity": 20}, "structure": {"cell": {"a": 7.493, "b": 4.056, "c": 15.453}, "sites": [["La", "4c", 0.1425, 0.25, 0.1999], ["Y", "4c", 0.2716, 0.25, 0.9565], ["S", "4c", 0.0127, 0.25, 0.3961], ["S", "4c", 0.1517, 0.25, 0.7851], ["S", "4c", 0.372, 0.25, 0.5599]], "relaxed_in": "r²SCAN", "starting_structure": "a calculated one from the Alexandria database"}, "ground_state": {"method": "r²SCAN", "program": "dft", "energy_above_hull_meV_per_atom": 8, "magnetic_order": "none"}, "notes_on_the_results": {"notes": ["The conductivity would be 10% higher without four-phonon scattering, and unchanged in the relaxation-time approximation.", "Our own correction for the longest sound waves, which phono3py's mesh samples poorly, gives 11% of the conductivity.", "The grains' walls are taken to scatter every phonon. The conductivity in grains includes 0.27 W/(m K) of tunnelling, which was calculated again with the walls' scattering added to the modes' widths. The values by axis within one grain include tunnelling.", "Tunnelling isn't calculated again for the mean values without four-phonon scattering and with one isotope of each element, but is held at 0.27 W/(m K).", "By the fitted force constants, the lowest optical mode at Γ is 52 cm⁻¹, moving the atoms mostly along a, with 80% of its kinetic energy on La and 14% on S (11% on S2); and the lowest mode of the waves that double the cell, at q = (0, 0, 1/2), is 31 cm⁻¹, moving the atoms mostly along a, with 49% of its kinetic energy on La, 26% on S and 25% on Y. Under 40 cm⁻¹ the fit can be off by tens of cm⁻¹, and can hide a weak instability. A mode can be low because its atoms are heavy, so these shares needn't show which atom is held most loosely.", "At 600 K its phonons are strongly damped. Heat then also shifts their frequencies, which is left out, and can change the value by a third or more.", "A separate calculation of its harmonic spectrum, by frozen waves, found no imaginary mode at its own wavevectors.", "The remaining notes are on the crystal's structure and ground state.", "The crystal lies 8 meV per atom above another structure of this formula, one from the Materials Project in space group P2_1/m."]}, "run_times": {"this_property": ["Drawing of randomly displaced supercells: 2 s on 4 vCPUs (AMD EPYC).", "r²SCAN single point, 74 runs: from 7 s (60 atoms, 4 k-points) to 43 s (100 atoms, 2×2×2 k-mesh) on 16 vCPUs (AMD EPYC), summing to 24 min.", "r²SCAN DFPT permittivity and Born charges with their ground state (20 atoms, 60 k-points, further k-points of its own for the field's response): 62 s on 16 vCPUs (AMD EPYC).", "phono3py and FourPhonon, phonon Boltzmann transport with three-phonon scattering and randomly sampled four-phonon processes, after a fit of force constants to given forces (20 atoms, 315 three-phonon q-points): 4.2 min on 16 vCPUs (AMD EPYC).", "Together these used 7.9 vCPU-hours."]}}